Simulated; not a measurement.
{"formula": "CuNiS4", "space_group": "C2/c", "property": "magnetic ground state among collinear orders", "method": {"name": "r²SCAN+rVV10", "program": "dft", "known_error": "On metals of V to Ni other than oxides and halides in our tests, it told rightly whether a magnet has a net moment or is an antiferromagnet in 82 of 96, made strong magnets' net moments 14% too large on average, and gave moments to 13 of 22 that have no magnetic order. Its competing phases and elements may have used any of our builds. Put on one zero, their energies agreed within 0.13 meV per atom in nine of ten, but about one magnetic run in fifty ended in another state."}, "notes": ["The moments are spins alone, and a site's is that within a sphere whose radius is about 0.4 of its atom's shortest bond.", "A label such as S1 counts that element's sites, in the structure's order.", "The polarisation is averaged over about 0.1 eV.", "Moments that are too large can reverse the polarisation's sign, as they do in iron.", "In our tests, without rVV10, r²SCAN made most magnetic metals' net moments too large, a few by over half. A weak moment can be several times too large, and even a large one may not be real."], "caution": "Some of these results are doubtful; see the notes after them.", "values": {"magnetic_order": "ferromagnetic", "kind_of_order_is_decided_in_this_method": false, "net_moment_μB_per_formula_unit": 0.87, "magnetisation_T": 0.095, "site_moments_μB": {"Cu": 0.18, "Ni": 0.28, "S1": 0.05, "S2": 0.08}, "spin_polarisation_at_fermi_level_percent": 17, "list_of_orders": [{"order": "parallel spins", "energy_meV_per_magnetic_atom": 0}, {"order": "spins opposed in all of the Cu–Cu pairs at 4.30 Å (0.2 μB on Ni)", "energy_meV_per_magnetic_atom": 3.7}, {"order": "spins opposed in half of the Cu–Cu pairs at 4.30 Å (no moment on Ni)", "energy_meV_per_magnetic_atom": 3.7}, {"order": "no moments", "energy_meV_per_magnetic_atom": 7.2}]}, "structure": {"cell": {"a": 12.149, "b": 7.216, "c": 5.404, "beta": 115.4}, "sites": [["Cu", "4e", 0, 0.267, 0.25], ["Ni", "4c", 0.25, 0.25, 0], ["S", "8f", 0.0684, 0.1799, 0.9465], ["S", "8f", 0.1956, 0.328, 0.5679]], "relaxed_in": "r²SCAN+rVV10", "starting_structure": "a calculated one from the Alexandria database"}, "ground_state": {"method": "r²SCAN+rVV10", "program": "dft", "energy_above_hull_meV_per_atom": 151}, "notes_on_the_results": {"notes": ["By their coarse meshes of k-points, the list's energies can be several meV off.", "The crystal's relaxation moved far from the starting structure.", "The magnetic order is undecided, since the lowest states are too close to rank with confidence. One of them has opposed spins and no net moment, and the values are for another. DFT often gives a metal weak moments that the real one lacks, so this one's may not be real.", "This is the lowest state found from 15 collinear starts. The list's distances and energies, per Cu or Ni atom, are from rougher runs with fewer k-points, on the structure relaxed from parallel spins. With the two compared states relaxed and with the full k-points, the best other state (spins opposed in half of the pairs at 4.30 Å) lies 2.5 meV per Cu or Ni atom higher."]}}